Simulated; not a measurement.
{"formula": "C14H10Cl3NO4", "space_group": "C2", "property": "spin–orbit splittings at the band edges", "method": {"name": "r²SCAN with spin–orbit coupling", "program": "dft", "known_error": "In our tests on 11 semiconductors with no atom heavier than tellurium, r²SCAN's split-off energies were typically 5% under the measured ones (in Carrier and Wei, arXiv:cond-mat/0403409), while its gaps are usually too narrow, and its spin splittings have had only one test against measurement (Sakano et al., arXiv:1205.3005)."}, "notes": ["The bands, and so the gap, were made self-consistent with spin–orbit coupling, with no atom moved.", "The remaining notes are on the crystal's structure and ground state.", "In a crystal of molecules, the gap in r²SCAN+rVV10 was typically 35 to 45% narrower than by G₀W₀ in our tests."], "values": {"r²SCAN_gap_without_the_coupling_eV": 3.37, "r²SCAN_gap_with_the_coupling_eV": 3.37, "valence_top_at": "Γ", "conduction_bottom_at": "Γ", "valence_spin_splitting_meV": 0, "valence_spin_splitting_coefficient_α_eV_Å": "under 0.05", "conduction_spin_splitting_meV": 0, "conduction_spin_splitting_coefficient_α_eV_Å": "under 0.05"}, "structure": {"cell": {"a": 12.611, "b": 7.531, "c": 15.915, "beta": 108.94}, "sites": [["C", "4c", 0.0111, 0, 0.2297], ["C", "4c", 0.013, 0.6397, 0.7459], ["C", "4c", 0.0451, 0.745, 0.3261], ["C", "4c", 0.0476, 0.8942, 0.8419], ["C", "4c", 0.0583, 0.9269, 0.3137], ["C", "4c", 0.0589, 0.712, 0.8299], ["C", "4c", 0.0969, 0.6555, 0.413], ["C", "4c", 0.1206, 0.0491, 0.3886], ["C", "4c", 0.183, 0.1925, 0.6696], ["C", "4c", 0.1923, 0.0128, 0.6545], ["C", "4c", 0.2082, 0.4755, 0.1903], ["C", "4c", 0.2179, 0.6554, 0.1746], ["C", "4c", 0.2273, 0.2647, 0.7541], ["C", "4c", 0.2473, 0.9031, 0.7253], ["H", "4c", 0.0197, 0.1404, 0.2184], ["H", "4c", 0.0192, 0.4982, 0.7364], ["H", "4c", 0.056, 0.3635, 0.5962], ["H", "4c", 0.1128, 0.2391, 0.5347], ["H", "4c", 0.157, 0.9595, 0.588], ["H", "4c", 0.1844, 0.412, 0.5935], ["H", "4c", 0.1827, 0.7093, 0.1082], ["H", "4c", 0.2185, 0.678, 0.5277], ["H", "4c", 0.2212, 0.4061, 0.7646], ["H", "4c", 0.244, 0.263, 0.2857], ["O", "4c", 0.069, 0.5065, 0.4292], ["O", "4c", 0.0703, 0.1092, 0.4374], ["O", "4c", 0.1766, 0.7487, 0.4689], ["O", "4c", 0.2213, 0.0855, 0.3931], ["N", "4c", 0.1303, 0.3081, 0.5945], ["Cl", "4c", 0.1052, 0.9907, 0.9445], ["Cl", "4c", 0.1248, 0.5749, 0.9177], ["Cl", "4c", 0.1383, 0.3355, 0.1033]], "relaxed_in": "r²SCAN+rVV10", "starting_structure": "a measured one from the Crystallography Open Database"}, "ground_state": {"method": "r²SCAN+rVV10", "program": "dft", "energy_above_hull_meV_per_atom": 233, "magnetic_order": "none"}, "notes_on_the_results": {"notes": ["Without the coupling, neither edge is a threefold level that lies clear of the other bands, so no split-off energy is given.", "Spins at the valence edge: the band's two branches lie within 1 meV of each other. Near Γ they have no splitting that is linear in k, or one with a coefficient under 0.05 eV Å.", "Spins at the conduction edge: the band's two branches lie within 1 meV of each other. Near Γ they have no splitting that is linear in k, or one with a coefficient under 0.05 eV Å."]}, "run_times": {"this_property": ["r²SCAN single point, 2 runs (64 atoms): 21 s (60 k-points) and 27 s (15 k-points) on 16 vCPUs.", "r²SCAN single point with band energies, 2 runs (64 atoms, 15 k-points): 33 s (bands at 6 k-points) and 60 s (bands at 50 k-points) on 16 vCPUs (Intel Xeon).", "r²SCAN+SOC single point with band energies (64 atoms, 15 k-points, with a search for the band edges over many further k-points): 4.0 min on 16 vCPUs (Intel Xeon).", "Together these used 1.7 vCPU-hours."]}}